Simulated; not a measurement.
{"formula": "Ba2U3S8", "space_group": "C2/m", "property": "orbital make-up of the electronic states", "method": {"name": "r²SCAN+rVV10, with Löwdin's projections of the states", "program": "our DFT code", "known_error": "In our tests on 61 crystals, our DFT code and VASP agreed within 0.05 eV on a centre and 1 point on a share nine times in ten, but another choice of orbitals often changes a share by 10 to 60% of itself, and typically moves a centre by 0.1 eV, or by 0.3 for an early metal's d and 0.7 for a metal's p."}, "notes": ["Our DFT code projects the states on free atoms' orbitals, made orthogonal by Löwdin's method, and our own script averages over energy, so counts and shares are approximate.", "A shell's centre is the mean energy of the middle 80% of its filled states, over all its element's atoms, and its marks are the means around their 10% and 90% points. Its count includes its share of the bonds, so a formally empty shell has one too.", "Energies are from the Fermi level, and states are counted down to −12 eV, or −17 for Ba 5p, U 6d and S 3p. A shell may have gaps between its marks, so its centre is a mean and needn't be a level. Weight in a distant band can pull a mark far out, and the centre too.", "In reality the 5f states of U are much changed by spin–orbit coupling and by correlation, which are left out, so their figures are only a rough guide.", "Densities of states are of both spins, and are converged to about 5%, except beside narrow peaks and in dips. Those at the Fermi level are averaged over about 0.1 eV, so beside a steep edge they take in its tail.", "The rest of the states lies in shells that aren't named, such as most elements' outer s, or in no orbital, as between the atoms. Most metals' empty p shells aren't projected on, so their neighbours' counts and shares take in part of that weight.", "The empty d shell of Ba is projected on for the shares, and not for the counts.", "The d shells of Ba and U are wide enough to take in part of the neighbours' states, so their weight in the filled states and at the Fermi level can be too high.", "These states are calculated without spin–orbit coupling, which would split Ba 5p.", "The remaining notes are on the crystal's structure and ground state.", "A partly filled 5f shell has several states in r²SCAN, and a calculation can end in one that is up to 0.1 eV per atom above the lowest, with another gap and another ranking of the magnetic orders.", "The ground state's moments on uranium are the spins alone, without the orbital moments that spin–orbit coupling brings. The real moments on uranium, and their order, may be quite different, or they may vanish.", "r²SCAN puts the filled 5f levels of uranium too high and the empty ones too low, which can close a gap, and then makes its magnetic order unreliable.", "r²SCAN+rVV10 can give a metal moments that are too large, or that the real one lacks, and can choose the wrong order."], "caution": "The crystal's structure or ground state is in some doubt; see the notes after the results.", "values": {"filled_shells": {"Ba 5p": {"electrons_per_atom": 6.0, "centre_eV": -13.36, "lower_mark_eV": -13.9, "upper_mark_eV": -12.1}, "U 6d": {"electrons_per_atom": 2.3, "centre_eV": null, "lower_mark_eV": null, "upper_mark_eV": -2.7}, "U 5f": {"electrons_per_atom": 2.9, "centre_eV": -1.07, "lower_mark_eV": -2.9, "upper_mark_eV": -0.2}, "S 3p": {"electrons_per_atom": 4.7, "centre_eV": -3.03, "lower_mark_eV": -4.2, "upper_mark_eV": -2.1}}, "states_at_the_fermi_level_per_eV_per_atom": 0.31, "mean_states_per_eV_per_atom_in_ranges_from_the_fermi_level": {"−1.5 to 0 eV": 0.31, "−0.3 to 0 eV": 0.62, "0 to 0.3 eV": 0.29, "0 to 1.5 eV": 0.75}, "shares_at_the_fermi_level_percent": {"U 5f": 82, "U 6d": 8, "S 3p": 6, "Ba 5d": 1, "the rest": 2}, "states_at_the_fermi_level_per_eV_per_atom_of_its_element": {"Ba 5d": 0.019, "U 6d": 0.11, "U 5f": 1.11, "S 3p": 0.03}}, "structure": {"cell": {"a": 14.746, "b": 8.241, "c": 6.979, "beta": 110.07}, "sites": [["Ba", "4i", 0.2755, 0, 0.8395], ["U", "2a", 0, 0, 0], ["U", "4h", 0, 0.2581, 0.5], ["S", "4i", 0.1013, 0, 0.41], ["S", "4i", 0.3877, 0, 0.5348], ["S", "8j", 0.1078, 0.2208, 0.8966]], "relaxed_in": "r²SCAN+rVV10", "starting_structure": "a calculated one from the Alexandria database"}, "ground_state": {"method": "r²SCAN+rVV10", "program": "our DFT code", "energy_above_hull_meV_per_atom": 87, "magnetic_order": "ferromagnetic", "kind_of_order_is_decided_in_this_method": false}, "notes_on_the_results": {"notes": ["Part of U 6d lies far down, among the s bands, which pull its lower mark down to −12.9 eV, and can pull its centre too, which comes out at −5.03 eV, so neither is given as a value.", "Within 1.5 eV of the Fermi level the density of states, per eV and atom and averaged over about 0.1 eV, is highest (2.77) at the upper end of that range. Unaveraged, it is under 0.002, as in a gap or a very light band, from about −1.77 to −0.78 eV.", "The remaining notes are on the crystal's structure and ground state.", "The magnetic order is undecided, since the lowest states are too close to rank with confidence."]}, "run_times": {"this_property": ["Our DFT code, r²SCAN+rVV10 single point with density of states, 2 runs (13 atoms, 150 k-points, 10×10×10 k-mesh for the density of states, spin-polarised): 1.9 to 4.5 min each on 16 vCPUs.", "Of these, the runs added for the analysis of the shells (methods run: r²SCAN+rVV10) used 71 vCPU-minutes.", "Of these, the runs added for the analysis of the Fermi level (methods run: r²SCAN+rVV10) used 31 vCPU-minutes.", "A calculation may also rest on runs that weren't added for it."]}}